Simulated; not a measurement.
{"material": "amorphous SiO₂/largely crystalline HfO₂ with an oxide layer of Li, at 10.9×10¹⁴ cations/cm²", "family": "thinner and thicker dipole layers between amorphous silica and largely crystalline hafnia", "design": {"dopant": "Li", "codopant": null, "share": 50, "cations": 12}, "added_cations_1e14_per_cm2": {"Li": 10.88}, "method": "Learned potentials made this structure. NEP89 quenched the two films, and PET-MAD relaxed them, and then, with every mass set to 25 u, melted the middle of the stack at 5000 K, held it at 3200 K for 4.5 ps, cooled it to 1400 K in 9 ps and then to 100 K, and relaxed it. r²SCAN at 500 eV (PAW, Γ point, dipole correction) then relaxed it for up to 12 steps, towards 0.12 eV/Å. Atoms tagged 0 stayed where the potentials put them, and those tagged 2 moved as one body. The undoped stacks' and crystalline oxides' values were calculated beforehand in the DFT code, with the same PAW files. A threshold shift is the vacuum step of a blank, which is the same stack with a layer of HfO₂, less this stack's. The blank's layer has as many cations as this one. What HSE06 adds to the blank is taken from a blank with eight. No cell was tested for whether bonds still join the silica to the hafnia.", "check_against_measurements": "At this dose the method failed its check. With La, Al and Y, mean shifts from the blank were 0.37 V off, where predicting no shift gives 0.29, though the three came out in the measured order. From the stack with no layer, which wasn't the check's zero, they were 0.20 V off. The measured values were interpolated or scaled from other doses, and the other elements and quantities are unchecked at this one. No measured shift was compared for Li.", "limits": "There is no silicon channel, gate metal or fixed charge, and the layer was put at the interface by hand. The potentials have no explicit long-range electrostatics. PET-MAD's energies favour large dipoles more than r²SCAN's do, so it probably exaggerates differences between layers. The slab's free faces can set its gap. The melt's height is fixed by an assumed volume for each oxide, which the added thickness mostly repeats.", "note": "This is one small glass. Its step scatters from glass to glass by 0.6 to 1.2 V, depending on the layer, so only the mean of many is a prediction. A state's shares are as the DFT code divides it among the atoms, and another division would give other shares.", "zero_of_the_shifts": "The blank only adds HfO₂ to HfO₂, which should shift nothing, yet its vacuum step lies 0.41 ± 0.05 V from that of the stack with no layer, for an unknown cause. So the zero of these shifts is unsure by about that much, and those from the blank were mostly more negative than the measured ones.", "threshold_shift_of_all_cells_V": {"mean": -1.073, "standard_error": 0.085, "cells": 125, "mean_from_the_stack_with_no_layer": -0.671}, "r2SCAN": {"vacuum_step_hafnia_less_silica_eV": -0.562, "slab_gap_eV": 3.854, "highest_filled_state_shares": {"O": 0.93, "Si": 0.05, "Hf": 0.0, "Li": 0.02}, "lowest_empty_state_shares": {"O": 0.4, "Si": 0.01, "Hf": 0.56, "Li": 0.03}, "threshold_shift_V": -0.906, "largest_force_left_eV_per_angstrom": 0.075, "dopants": {"Li": {"effective_coordination_number": 3.06, "oxygen_bond_angstrom": 1.952, "share_of_its_oxygens_on_Si": 0.48, "share_of_its_oxygens_on_Hf": 0.65}}, "Si_O_Si_bridges": 41, "oxygens_on_one_Si": 14, "O_O_bonds": 0}, "structure_from_the_learned_potentials": {"cell_angstrom": [10.5, 10.5, 28.0], "elements": "O O Si O O O O O O O Si O O O Si Si O O Si Si O O Si Si O O Si O Si Si O Si Si Si Si Si O Si Si O Si O Si O O O O O Si O O O O O O Si O O O O O O O Si O O Si O O O O O O Hf Hf Hf O O O Hf O O O O O Hf O O O Hf Hf Hf O O O Hf O O O O O Hf O O O O O O O Hf O O O O Hf O Hf O O Hf Hf O O O Hf O O O O O Hf O Hf Hf Hf Hf O Hf O O O Hf O Hf Li Li Li O Li Li O Li Li O Li O O Li Li Li O Li", "tags": "101000101101001011110110100000111000111111111010111100001000001000010111221122212111221111121222212112122121221211111212211122222221111211122221111111111111111111", "positions_angstrom": [[8.462, 8.97, 9.99], [10.096, 2.97, 6.089], [2.875, 0.725, 12.079], [10.276, 7.886, 8.212], [8.275, 9.634, 7.569], [0.673, 5.413, 7.331], [8.609, 5.168, 10.274], [6.567, 9.819, 5.424], [1.288, 6.293, 9.764], [1.291, 0.753, 12.199], [7.968, 6.648, 6.438], [4.716, 3.073, 14.079], [10.433, 0.871, 7.634], [6.603, 4.826, 8.43], [6.092, 6.59, 12.23], [10.237, 1.318, 6.079], [3.475, 1.895, 11.088], [10.38, 2.153, 14.203], [7.406, 2.398, 11.275], [1.79, 5.095, 10.761], [8.426, 7.992, 5.582], [3.482, 9.77, 11.578], [6.071, 3.746, 13.598], [3.906, 7.888, 7.988], [6.781, 4.328, 14.951], [9.047, 0.356, 5.455], [1.273, 0.52, 8.465], [5.052, 3.951, 6.609], [8.095, 9.594, 5.956], [8.754, 8.41, 8.521], [6.564, 3.553, 10.532], [4.566, 8.751, 11.033], [3.119, 2.623, 9.689], [2.573, 0.771, 5.925], [4.541, 2.48, 7.06], [5.128, 10.182, 6.089], [6.062, 9.272, 10.898], [9.938, 1.173, 15.349], [7.524, 9.947, 10.91], [7.382, 7.342, 12.773], [7.031, 4.99, 9.953], [4.697, 7.533, 12.176], [6.088, 5.574, 15.79], [2.984, 4.267, 9.929], [2.37, 5.511, 12.162], [2.347, 10.496, 7.36], [7.14, 0.99, 10.549], [4.578, 6.407, 7.839], [9.621, 3.889, 10.097], [0.525, 4.067, 10.851], [6.184, 6.22, 10.588], [9.006, 2.668, 11.003], [7.896, 7.128, 8.007], [5.435, 1.147, 6.771], [3.135, 2.264, 6.263], [9.962, 4.317, 7.052], [8.702, 0.129, 14.932], [4.354, 2.448, 8.666], [2.32, 7.533, 7.75], [6.473, 6.124, 6.081], [8.878, 5.3, 6.328], [1.109, 0.936, 5.244], [4.107, 8.134, 9.594], [0.96, 6.769, 8.225], [9.624, 3.639, 8.498], [4.681, 8.892, 6.975], [5.628, 5.337, 7.232], [1.793, 2.018, 9.016], [3.78, 10.468, 5.165], [8.385, 10.045, 12.246], [3.639, 10.246, 15.958], [1.043, 10.012, 9.625], [5.756, 5.604, 20.824], [7.011, 2.102, 22.406], [5.727, 1.834, 18.415], [4.631, 8.667, 15.169], [8.48, 5.606, 21.011], [5.757, 2.103, 20.823], [5.719, 0.353, 22.78], [5.694, 8.888, 18.818], [5.718, 7.359, 22.78], [1.675, 8.829, 17.624], [9.445, 1.934, 16.741], [6.833, 3.552, 18.419], [0.464, 3.855, 22.772], [9.596, 7.355, 21.298], [7.326, 5.749, 16.849], [9.8, 7.312, 19.081], [9.043, 9.278, 17.441], [1.06, 8.639, 15.577], [8.536, 8.757, 13.77], [7.013, 9.101, 22.406], [10.425, 8.448, 13.891], [3.232, 2.105, 21.02], [5.76, 9.1, 20.822], [9.594, 3.854, 21.297], [0.465, 0.354, 22.773], [10.429, 7.057, 16.326], [8.481, 9.104, 21.012], [4.341, 4.039, 19.177], [4.465, 0.26, 19.144], [4.344, 7.357, 21.31], [7.84, 8.2, 15.56], [8.161, 7.353, 22.828], [2.906, 3.855, 22.832], [4.397, 7.354, 19.163], [5.718, 3.857, 22.781], [6.5, 1.528, 16.317], [8.159, 3.855, 22.824], [1.756, 9.103, 22.405], [2.734, 7.936, 14.768], [0.464, 7.354, 22.773], [4.237, 2.174, 17.002], [9.778, 3.94, 19.167], [5.988, 5.335, 18.698], [7.036, 7.326, 18.754], [10.461, 2.27, 18.506], [0.507, 5.599, 20.816], [1.777, 2.521, 17.953], [1.758, 5.602, 22.404], [7.013, 5.605, 22.405], [1.961, 5.482, 17.966], [6.921, 0.134, 18.398], [5.701, 8.844, 16.834], [9.594, 0.355, 21.299], [3.229, 9.107, 21.02], [2.905, 0.355, 22.835], [3.23, 5.606, 21.018], [0.504, 2.102, 20.818], [8.161, 0.353, 22.827], [4.345, 0.355, 21.311], [9.997, 0.441, 19.226], [8.622, 7.287, 17.239], [0.103, 9.116, 18.726], [7.353, 10.167, 16.416], [4.346, 3.857, 21.308], [5.486, 6.774, 14.923], [4.705, 1.264, 15.155], [4.928, 5.16, 16.888], [0.506, 9.1, 20.818], [8.477, 2.104, 21.011], [1.758, 2.104, 22.404], [2.904, 7.355, 22.833], [3.067, 3.959, 17.205], [2.741, 7.029, 13.09], [2.993, 4.214, 13.743], [0.197, 5.599, 18.883], [7.035, 2.647, 12.843], [1.532, 1.14, 14.122], [0.364, 9.966, 11.244], [5.895, 10.111, 14.55], [1.175, 5.588, 16.149], [7.74, 3.128, 16.594], [3.41, 0.929, 13.585], [2.234, 4.956, 19.639], [0.7, 0.142, 15.657], [5.755, 5.09, 12.741], [10.47, 2.101, 12.391], [4.291, 5.877, 9.863], [2.744, 7.22, 18.19], [2.396, 4.317, 15.465], [3.057, 0.592, 17.624]]}, "structure_after_r2SCAN": {"cell_angstrom": [10.5, 10.5, 28.0], "elements": "O O Si O O O O O O O Si O O O Si Si O O Si Si O O Si Si O O Si O Si Si O Si Si Si Si Si O Si Si O Si O Si O O O O O Si O O O O O O Si O O O O O O O Si O O Si O O O O O O Hf Hf Hf O O O Hf O O O O O Hf O O O Hf Hf Hf O O O Hf O O O O O Hf O O O O O O O Hf O O O O Hf O Hf O O Hf Hf O O O Hf O O O O O Hf O Hf Hf Hf Hf O Hf O O O Hf O Hf Li Li Li O Li Li O Li Li O Li O O Li Li Li O Li", "tags": "101000101101001011110110100000111000111111111010111100001000001000010111221122212111221111121222212112122121221211111212211122222221111211122221111111111111111111", "positions_angstrom": [[8.427, 8.944, 9.992], [10.096, 2.97, 6.089], [2.814, 0.679, 12.09], [10.276, 7.886, 8.212], [8.275, 9.634, 7.569], [0.673, 5.413, 7.331], [8.546, 5.115, 10.303], [6.567, 9.819, 5.424], [1.286, 6.266, 9.762], [1.223, 0.716, 12.175], [7.968, 6.648, 6.438], [4.605, 2.902, 14.096], [10.433, 0.871, 7.634], [6.603, 4.826, 8.43], [5.927, 6.462, 12.253], [10.237, 1.318, 6.079], [3.438, 1.859, 11.111], [10.241, 1.897, 14.292], [7.348, 2.331, 11.277], [1.743, 5.05, 10.768], [8.426, 7.992, 5.582], [3.428, 9.739, 11.553], [5.928, 3.628, 13.608], [3.906, 7.888, 7.988], [6.613, 4.2, 14.972], [9.047, 0.356, 5.455], [1.273, 0.52, 8.465], [5.052, 3.951, 6.609], [8.095, 9.594, 5.956], [8.754, 8.41, 8.521], [6.517, 3.468, 10.495], [4.506, 8.696, 11.054], [3.118, 2.598, 9.704], [2.573, 0.771, 5.925], [4.541, 2.48, 7.06], [5.128, 10.182, 6.089], [6.018, 9.178, 10.955], [9.786, 0.916, 15.434], [7.476, 9.857, 10.966], [7.203, 7.19, 12.842], [6.973, 4.925, 9.971], [4.56, 7.436, 12.159], [5.879, 5.386, 15.865], [2.956, 4.234, 9.947], [2.276, 5.414, 12.201], [2.347, 10.496, 7.36], [7.11, 0.901, 10.592], [4.578, 6.407, 7.839], [9.566, 3.848, 10.104], [0.474, 4.032, 10.834], [6.088, 6.121, 10.614], [8.949, 2.621, 11.004], [7.896, 7.128, 8.007], [5.435, 1.147, 6.771], [3.135, 2.264, 6.263], [9.962, 4.317, 7.052], [8.516, -0.08, 15.025], [4.354, 2.448, 8.666], [2.32, 7.533, 7.75], [6.473, 6.124, 6.081], [8.878, 5.3, 6.328], [1.109, 0.936, 5.244], [4.093, 8.119, 9.588], [0.96, 6.769, 8.225], [9.624, 3.639, 8.498], [4.681, 8.892, 6.975], [5.628, 5.337, 7.232], [1.798, 2.006, 9.009], [3.78, 10.468, 5.165], [8.298, 9.898, 12.321], [3.497, 10.123, 16.008], [1.035, 9.991, 9.602], [5.58, 5.325, 20.915], [6.834, 1.823, 22.496], [5.557, 1.6, 18.526], [4.456, 8.524, 15.253], [8.303, 5.327, 21.101], [5.58, 1.823, 20.914], [5.542, 0.074, 22.871], [5.489, 8.642, 18.908], [5.541, 7.08, 22.87], [1.484, 8.519, 17.68], [9.307, 1.651, 16.84], [6.653, 3.326, 18.526], [0.288, 3.575, 22.862], [9.419, 7.075, 21.389], [7.116, 5.524, 16.932], [9.611, 7.039, 19.156], [8.901, 9.026, 17.524], [0.846, 8.345, 15.644], [8.333, 8.596, 13.862], [6.837, 8.822, 22.496], [10.192, 8.192, 13.97], [3.055, 1.826, 21.11], [5.583, 8.82, 20.912], [9.417, 3.575, 21.388], [0.288, 0.074, 22.863], [10.222, 6.747, 16.382], [8.304, 8.824, 21.102], [4.158, 3.778, 19.26], [4.283, 0.019, 19.226], [4.167, 7.078, 21.4], [7.654, 7.996, 15.658], [7.984, 7.073, 22.919], [2.729, 3.575, 22.922], [4.217, 7.071, 19.238], [5.541, 3.577, 22.871], [6.368, 1.302, 16.43], [7.982, 3.575, 22.914], [1.579, 8.824, 22.496], [2.554, 7.782, 14.82], [0.287, 7.075, 22.863], [4.116, 1.985, 17.076], [9.626, 3.648, 19.249], [5.783, 5.107, 18.784], [6.843, 7.103, 18.826], [10.332, 1.982, 18.616], [0.33, 5.319, 20.906], [1.645, 2.2, 18.03], [1.581, 5.323, 22.495], [6.836, 5.325, 22.496], [1.748, 5.185, 18.056], [6.756, -0.114, 18.529], [5.512, 8.671, 16.922], [9.418, 0.076, 21.39], [3.052, 8.828, 21.11], [2.728, 0.076, 22.925], [3.053, 5.327, 21.109], [0.327, 1.823, 20.908], [7.984, 0.074, 22.918], [4.168, 0.076, 21.401], [9.853, 0.157, 19.316], [8.442, 7.038, 17.312], [-0.054, 8.83, 18.821], [7.212, 9.945, 16.563], [4.169, 3.578, 21.399], [5.258, 6.59, 15.013], [4.596, 1.103, 15.22], [4.726, 4.927, 16.955], [0.329, 8.82, 20.908], [8.3, 1.824, 21.102], [1.581, 1.825, 22.494], [2.727, 7.075, 22.923], [2.887, 3.704, 17.282], [2.672, 6.884, 13.157], [2.867, 4.036, 13.815], [-0.014, 5.32, 18.976], [6.946, 2.593, 12.832], [1.393, 0.872, 14.162], [0.335, 9.919, 11.206], [5.73, 9.92, 14.592], [0.924, 5.249, 16.244], [7.576, 2.892, 16.715], [3.296, 0.795, 13.62], [2.034, 4.691, 19.741], [0.528, -0.148, 15.698], [5.562, 4.965, 12.75], [10.362, 1.994, 12.487], [4.236, 5.846, 9.83], [2.561, 6.912, 18.235], [2.214, 4.038, 15.538], [2.874, 0.458, 17.676]]}, "run_times": ["melt and quench of 2 cells with the learned potential PET-MAD, 64 runs (162 atoms): 2,382 to 5,534 s each on 4 vCPUs (AMD EPYC, Intel Xeon).", "r²SCAN relaxation, 125 runs (162 atoms): 84 to 815 s each on 16 vCPUs (AMD EPYC, Intel Xeon).", "HSE06 single point, 4 runs (162 atoms): 413 to 590 s each on 16 vCPUs (AMD EPYC)."]}